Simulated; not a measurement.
{"formula": "YNi2Cu10", "space_group": "Fmmm", "property": "plasma frequency and Fermi velocity", "method": {"name": "r²SCAN", "program": "The DFT code and BoltzTraP2 26.3.1", "known_error": "In our tests on 28 metals, its plasma frequencies missed the measured ones by 13% in the median and were mostly too high, most of all in the magnets Fe and FeSn, at 1.7 and 2.6 times the measured."}, "notes": ["BoltzTraP2 interpolated the bands from 1491 irreducible k-points. The sums over the Fermi surface are at 300 K, without spin–orbit coupling. The plasma frequency is Drude's, unscreened. All electrons are taken to have one mean free path λ, which isn't calculated. Correlations that make electrons heavier are left out."], "values": {"plasma_frequency_eV": 4.48, "rms_fermi_velocity_1e5_m_per_s": 4.59, "resistivity_times_mean_free_path_1e-16_ohm_m2": 12.2, "lowest_plasma_frequency_eV": 4.09, "highest_plasma_frequency_eV": 4.89, "resistivity_times_mean_free_path_along_best_axis_1e-16_ohm_m2": 10.5, "resistivity_times_mean_free_path_along_worst_axis_1e-16_ohm_m2": 13.7}, "structure": {"cell": {"a": 4.764, "b": 11.693, "c": 11.831}, "sites": [["Y", "4a", 0, 0, 0], ["Ni", "8e", 0.25, 0.25, 0], ["Cu", "8d", 0.25, 0, 0.25], ["Cu", "16m", 0, 0.1123, 0.3889], ["Cu", "16m", 0, 0.1792, 0.1749]], "relaxed_in": "r²SCAN", "starting_structure": "a calculated one from the Alexandria database"}, "ground_state": {"method": "r²SCAN", "program": "dft", "energy_above_hull_meV_per_atom": 27, "magnetic_order": "none"}, "notes_on_the_results": {"notes": ["The plasma frequency is 4.89 eV along c, 4.42 along b and 4.09 along a, with a root mean square of 4.48. On their own k-mesh, these sums have 0.46 states per eV and atom at the Fermi level.", "The resistivity times λ is 10.5 × 10⁻¹⁶ Ω m² along c, 12.8 along b and 13.7 along a, with a harmonic mean of 12.2."]}, "run_times": {"this_property": ["r²SCAN single point with band energies, 9 runs (13 atoms, 256 k-points): from 7 s (bands at 99 k-points) to 37 s (bands at 320 k-points) on 16 vCPUs, summing to 3.3 min.", "BoltzTraP2, band interpolation and Boltzmann transport, 4 runs (13 atoms, 6 bands): from 6 s (99 irreducible k-points) to 14 s (1,491 irreducible k-points) on 4 vCPUs (Intel Xeon), summing to 32 s.", "Together these used 55 vCPU-minutes."]}}